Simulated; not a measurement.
{"material": "amorphous Si₇₅B₂₅ oxynitride with 65% N", "nominal_atomic_percent": {"B": 10.35, "N": 38.09, "O": 20.51, "Si": 31.05}, "how_its_cells_were_made": "The learned potential PET-MAD-S 1.6 cooled 6 melts of about 100 atoms (starting temperature 3900 to 4200 K) at 110 to 120 K/ps, with its pressure corrected to DFT's, to 45% of their starting temperature, and then to 300 K in a few ps. VASP, in r²SCAN+rVV10 without spin, then relaxed each glass's atoms and volume at 0 K. Springs kept the hot anions from pairing. So fast a quench leaves more disorder than a real glass has, and the composition may really crystallise or unmix.", "cell": "Number 2 of 6. One cell's values scatter about the glass's.", "atoms_in_the_cell": {"B": 11, "N": 39, "O": 22, "Si": 32}, "structure": {"method": "A learned potential's quench, last relaxed in r²SCAN+rVV10 by our DFT code.", "cubic_cell_side_angstrom": 10.582, "positions_angstrom": {"B": [[8.01, 4.94, 9.94], [6.94, 6.78, 8.62], [3.13, 7.3, 5.2], [4.52, 6.65, 7.36], [9.78, 0.08, 0.74], [2.84, 9.74, 5.77], [6.35, 2.52, 2.85], [9.13, 5.48, 6.29], [4.57, 3.15, 4.48], [8.46, 8.89, 7.6], [0.32, 9.32, 7.5]], "N": [[9.48, 7.19, 0.16], [6.88, 7.84, 9.59], [7.26, 5.48, 0.5], [7.33, 1.48, 3.12], [0.7, 6.18, 8.76], [5.37, 3.19, 5.56], [3.94, 2.07, 9.66], [3.37, 0.39, 1.18], [9.39, 1.45, 0.95], [0.65, 2.23, 5.56], [5.45, 9.76, 2.96], [1.56, 8.27, 0.91], [9.68, 9.49, 1.64], [10.19, 6.52, 6.13], [4.94, 1.99, 3.31], [9.32, 1.99, 8.78], [2.08, 6.51, 4.64], [3.52, 9.93, 7.03], [3.42, 8.7, 4.87], [6.88, 8.03, 1.64], [5.62, 10.4, 5.32], [8.12, 5.87, 8.81], [5.76, 10.25, 0.01], [9.57, 4.18, 6.81], [9.8, 8.47, 7.85], [9.99, 0.25, 3.76], [0.1, 0.12, 7.41], [4.05, 8.29, 1.09], [10.58, 4.89, 4.36], [8.06, 10.05, 8.43], [9.36, 4.29, 10.06], [3.44, 4.05, 4.15], [6.08, 7.58, 4.62], [1.49, 8.46, 7.35], [5.94, 6.61, 7.5], [10.28, 2.55, 3.16], [10.33, 10.13, 10.09], [3.51, 7.07, 8.4], [3.92, 6.37, 6.04]], "O": [[9.16, 4.45, 2.03], [5.6, 9.43, 8.02], [1.28, 4.58, 2.14], [2.78, 4.31, 8.76], [7.69, 6.11, 3.14], [1.07, 2.71, 10.09], [3.03, 9.67, 9.59], [8.28, 8.72, 3.85], [1.87, 0.08, 5.51], [7.88, 2.01, 6.32], [2.14, 1.37, 3.31], [6.54, 3.77, 2.44], [5.55, 1.38, 7.51], [3.33, 3.17, 1.67], [2.09, 1.95, 7.78], [7.69, 8.28, 6.68], [0.07, 7.9, 3.7], [7.87, 5.76, 5.84], [1.79, 4.47, 6.36], [7.06, 3.52, 7.93], [2.57, 5.96, 0.06], [3.43, 5.98, 2.32]], "Si": [[2.9, 5.15, 5.38], [5.54, 9.08, 1.38], [9.56, 0.3, 8.71], [10.0, 2.68, 10.21], [5.07, 8.97, 4.47], [10.48, 4.15, 2.87], [0.3, 7.21, 7.47], [7.68, 7.19, 0.37], [7.63, 4.92, 2.06], [3.38, 1.68, 2.33], [5.12, 10.54, 6.95], [1.25, 1.15, 6.7], [6.34, 2.59, 6.74], [9.73, 9.21, 3.31], [0.65, 1.44, 4.04], [6.64, 9.52, 9.24], [7.21, 7.65, 3.29], [0.4, 6.56, 4.61], [9.1, 1.44, 2.71], [2.41, 5.85, 9.06], [0.35, 3.9, 5.78], [10.47, 8.58, 0.43], [3.0, 8.75, 8.16], [9.8, 5.9, 9.59], [8.57, 2.94, 7.51], [2.5, 2.74, 9.16], [2.81, 9.41, 0.66], [2.9, 7.04, 1.19], [5.98, 0.58, 3.81], [2.87, 4.46, 2.55], [4.33, 0.68, 10.32], [6.85, 7.01, 6.08]]}}, "density": {"method": "The volume that VASP's r²SCAN+rVV10 gave after the learned potential's quench.", "known_error": "It was 4% from the measured density (root mean square) in 45 oxide glasses and dense films.", "g_per_cm3": 2.69}, "thermal_conductivity": {"method": "Calculated by the harmonic theory of Allen and Feldman, in r²SCAN+rVV10 without spin, by our plane-wave PAW DFT code. That relaxed the cell's atoms again at its volume, to 0.003 eV/Å, and found its force constants by perturbation theory, at 500 eV and Γ. They were interpolated to 4×4×4 wavevectors, with the long-ranged forces of the Born charges. A mode's diffusivity sums its couplings to the others by the heat flux, and we gave that sum's delta function a Gaussian's standard deviation of 1.8 meV, which is four spacings of the lower half of the modes. The modes have Bose–Einstein statistics, and the structure is frozen at every temperature. Anharmonicity, the long free paths of sound waves, any electrons' heat and a film's interfaces are left out.", "known_error": "It usually reads low, and it failed its check on films. For about 55 bulk oxide glasses at room temperature, it gave a median 0.8 of the measured value, and 0.65 to 1.1 for eight in ten. About a quarter of those were measured as diffusivities, which we multiplied by our own heat capacities. For 19 oxide and nitride films the median was 0.8 too, but that range was 0.5 to 1.6, and it predicted the changes between one laboratory's films no better than assuming none. In–Zn and In–Ga–Zn oxides read 0.45 to 0.75, and no oxide of Hf or Zr could be checked. Other temperatures are nearly unchecked, and the cold values can be much lower still, as Si₃N₄'s was at 100 K.", "at_300_k_w_per_m_k": 1.18, "along_x_y_and_z_at_300_k_w_per_m_k": [1.12, 1.36, 1.05], "by_temperature_w_per_m_k": {"100 K": 0.456, "150 K": 0.712, "200 K": 0.912, "250 K": 1.06, "300 K": 1.18, "400 K": 1.34, "500 K": 1.44, "600 K": 1.51}}, "dielectric_response": {"method": "Perturbation theory in r²SCAN+rVV10 by our DFT code, on a shifted 2×2×2 mesh, with the ions' part from the harmonic modes at Γ. One soft mode can dominate that part in a cell.", "known_error": "These weren't themselves checked against measurements. In 356 oxide cells both constants were a median 2% above those of a method in VASP, whose static constant erred by about 25% against measured oxides. That one was 1.6 to 1.8 times too high for five of nine films with much La or Zr, and only 0.4 to 0.6 of the four highest measured constants, those of Nb₂O₅, SrTa₂O₆, LaLuO₃ and a bismuth borate.", "electronic_dielectric_constant": 3.34, "static_dielectric_constant": 7.14, "mean_born_charges_e": {"B": 2.04, "N": -2.2, "O": -1.9, "Si": 3.29}}, "run_times": ["r²SCAN+rVV10 relaxation, perturbation theory with a field and Allen–Feldman sums in our DFT code (104 atoms): 350 s on 16 vCPUs (AMD EPYC)."]}